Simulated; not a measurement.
{"formula": "Ba4SrCa4", "space_group": "I4/mmm", "property": "relaxed structure and formation energy", "method": {"name": "r²SCAN", "program": "dft", "known_error": "On alloys and other crystals with few anions or none in our tests, it missed measured formation enthalpies by 0.05 eV per atom and volumes by 1.5% on average. Its competing phases and elements may have used any of our builds. Put on one zero, their energies agreed within 0.13 meV per atom in nine of ten, but about one magnetic run in fifty ended in another state."}, "notes": ["A learned potential took the relaxation's first steps, and DFT finished it. No distortion of lower symmetry was looked for, except any that an order of spins or orbitals brings, so the crystal may be unstable against one.", "The hull is built from a list of measured and predicted phases of these elements, in the same method. Most of those were relaxed by a learned potential and then loosely by DFT, which in a few left the potential's cell as it was.", "The states at the Fermi level are averaged over about 0.1 eV.", "The formation energy is relative to bcc Ba, fcc Sr (ferromagnetic in r²SCAN, unlike the real metal; the moments lower that metal by about 8 meV per Sr atom) and fcc Ca.", "Our list of phases has no other structure of this formula, so none was compared."], "caution": "Some of these results are doubtful; see the notes after them.", "structure": {"cell": {"a": 12.674, "c": 6.176}, "sites": [["Ba", "8i", 0.3244, 0, 0], ["Sr", "2a", 0, 0, 0], ["Ca", "8h", 0.339, 0.339, 0]], "relaxed_in": "r²SCAN", "before_relaxation": {"source": "a calculated one from the Alexandria database", "space_group": "I4/mmm", "cell": {"a": 12.47, "c": 6.102}, "sites": [["Ba", "8i", 0.3247, 0, 0], ["Sr", "2a", 0, 0, 0], ["Ca", "8h", 0.3365, 0.3365, 0]]}}, "values": {"formation_energy_eV_per_atom": 0.034, "energy_above_hull_meV_per_atom": 45, "cohesive_energy_eV_per_atom": 2.0, "band_gap_eV": 0.0, "states_at_fermi_level_per_eV_per_atom": 1.04, "unenhanced_sommerfeld_coefficient_mJ_per_K2_per_mol_of_atoms": 2.46, "density_g_per_cm3": 2.67, "volume_Å3_per_atom": 55.11, "magnetic_order": "antiferromagnetic", "kind_of_order_is_decided_in_this_method": true, "net_moment_μB_per_formula_unit": 0.0, "dimensions_of_bonding": 3, "is_polar": false, "nearest_neighbours_Å": {"Ca–Ca": 4.08, "Ba–Sr": 4.11}, "neighbours": {"Ba": "1 Sr at 4.11 Å, 6 Ca (4 at 4.24 and 2 at 4.30 Å) and 5 Ba (4 at 4.41 and 1 at 4.45 Å) [cuboctahedron]", "Sr": "4 Ba at 4.11 Å and 8 Ca at 4.23 Å [cuboctahedron]", "Ca": "2 Ca at 4.08 Å, 2 Sr at 4.23 Å and 6 Ba (4 at 4.24 and 2 at 4.30 Å)"}, "lowest_mixture_of_other_formulas": [{"formula": "Ba13Sr2", "space_group": "P-1", "share_of_atoms": 0.513, "formation_energy_eV_per_atom": -0.022, "structure_is_from": "Alexandria"}, {"formula": "Ca", "share_of_atoms": 0.444}, {"formula": "Sr", "share_of_atoms": 0.043}], "energy_above_that_mixture_meV_per_atom": 45}, "notes_on_the_results": {"notes": ["Only some starts reach its moments, and DFT often gives such a metal moments that the real one lacks, so this one's may not be real.", "In its magnetic order, a distortion strains the crystal by up to 0.3% and shifts atoms by up to 0.01 Å, which is averaged out in the structure that is given."]}, "run_times": {"relaxation_and_ground_state": ["The learned potential PET-MAD, first guess at the structure, which DFT may not use (9 atoms): 11 s on 4 vCPUs (Intel Xeon).", "r²SCAN single point, 9 runs (9 atoms): from 10 s (81 k-points, light settings) to 64 s (81 k-points, spin-polarised, light settings) on 4 vCPUs (AMD EPYC), summing to 5.5 min.", "r²SCAN single point, 9 runs (18 atoms, 48 k-points, spin-polarised, light settings): 18 to 65 s each on 16 vCPUs (AMD EPYC), summing to 4.4 min.", "r²SCAN relaxation, 7 runs: from 10 s (9 atoms, 180 k-points, 2 steps) to 1.9 min (18 atoms, 45 k-points, spin-polarised, 7 steps) on 16 vCPUs (AMD EPYC), summing to 5.3 min.", "r²SCAN single point with band energies (18 atoms, 96 k-points, bands at 106 k-points, spin-polarised): 2.0 min on 16 vCPUs (AMD EPYC).", "Together these used 3.5 vCPU-hours."]}}